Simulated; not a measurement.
{"material": "amorphous SiO₂/largely crystalline HfO₂ with an oxide layer of 75% Th and 25% Sr", "family": "dipole layers between amorphous silica and largely crystalline hafnia", "design": {"dopant": "Sr", "codopant": "Th", "share": 75}, "added_cations_1e14_per_cm2": {"Sr": 1.81, "Th": 5.44}, "method": "Learned potentials made this structure. NEP89 quenched the two films, and PET-MAD relaxed them, and then, with every mass set to 25 u, melted the middle of the stack at 5000 K, held it at 3200 K for 4.5 ps, cooled it to 1400 K in 9 ps and then to 100 K, and relaxed it. r²SCAN at 500 eV (PAW, Γ point, dipole correction) then relaxed it for up to 12 steps, towards 0.12 eV/Å. Atoms tagged 0 stayed where the potentials put them, and those tagged 2 moved as one body. The undoped stacks' and crystalline oxides' values were calculated beforehand in the DFT code, with the same PAW files. A threshold shift is the vacuum step of a blank, which is the same stack with a layer of HfO₂, less this stack's.", "check_against_measurements": "This method missed its check: for six elements, differences between mean shifts were 0.32 V off, where 0.25 was allowed and predicting no change gives 0.44. That supports a large change's direction, and not its size. The other quantities are unchecked. Measured with Sr alone, in other stacks: the most negative of five caps of unknown dose (Kirsch et al., Applied Physics Letters, 2008), whose shifts were 0.25 to 0.6 V in size (Sivasubramani et al., VLSI Symposium 2007). No measured shift was compared for Th.", "limits": "There is no silicon channel, gate metal or fixed charge, and the layer was put at the interface by hand. The potentials have no explicit long-range electrostatics. PET-MAD's energies favour large dipoles more than r²SCAN's do, so it probably exaggerates differences between layers. The slab's free faces can set its gap. The melt's height is fixed by an assumed volume for each oxide, which the added thickness mostly repeats.", "note": "This is one small glass. Its step scatters from glass to glass by 0.6 to 1.2 V, depending on the layer, so only the mean of many is a prediction. A state's shares are as the DFT code divides it among the atoms, and another division would give other shares.", "zero_of_the_shifts": "The blank only adds HfO₂ to HfO₂, which should shift nothing, yet its vacuum step lies 0.26 ± 0.05 V from that of the stack with no layer, for an unknown cause. So the zero of these shifts is unsure by about that much, and those from the blank were mostly more negative than the measured ones.", "threshold_shift_of_all_cells_V": {"mean": -0.555, "standard_error": 0.072, "cells": 128, "mean_from_the_stack_with_no_layer": -0.291}, "r2SCAN": {"vacuum_step_hafnia_less_silica_eV": -0.803, "slab_gap_eV": 4.443, "highest_filled_state_shares": {"Si": 0.01, "O": 0.94, "Hf": 0.02, "Th": 0.03, "Sr": 0.0}, "lowest_empty_state_shares": {"Si": 0.0, "O": 0.41, "Hf": 0.54, "Th": 0.04, "Sr": 0.0}, "threshold_shift_V": -0.976, "largest_force_left_eV_per_angstrom": 1.628, "dopants": {"Sr": {"effective_coordination_number": 6.72, "oxygen_bond_angstrom": 2.637, "share_of_its_oxygens_on_Si": 0.79, "share_of_its_oxygens_on_Hf": 0.21}, "Th": {"effective_coordination_number": 5.6, "oxygen_bond_angstrom": 2.339, "share_of_its_oxygens_on_Si": 0.48, "share_of_its_oxygens_on_Hf": 0.44}}, "Si_O_Si_bridges": 41, "oxygens_on_one_Si": 14, "O_O_bonds": 0}, "structure_from_the_learned_potentials": {"cell_angstrom": [10.5, 10.5, 30.0], "elements": "Si O O Si O O O O O O O O O O Si O O O O Si O Si O Si O O O Si O O Si O Si Si O O O O O Si O O Si Si Si Si Si O O O O O O Si Si O O O Si Si Si Si O O O O O O Si Si O O O O O Hf O O Hf Hf O O O Hf Hf O Hf O Hf O O Hf O O O O O O O O O O Hf Hf O Hf O Hf Hf Hf O O Hf O O O O O O O O Hf O O O O O O Hf O O Hf O Hf Hf O Hf O Hf Hf Hf O O O O O O Th O O Th O O Th O Th Sr O O O O Sr O O Th Th", "tags": "0110000011001011011111110101001001100110111010111110011011000011000001101222211212122212221112222212212111211111211122111211212112221111222121221111111111111111111111", "positions_angstrom": [[5.218, 5.362, 8.181], [0.3, 4.433, 9.809], [8.25, 3.691, 9.507], [4.324, 3.213, 6.292], [1.137, 1.319, 6.108], [6.629, 0.207, 6.31], [0.399, 10.289, 8.262], [4.559, 6.758, 7.622], [2.486, 6.314, 10.906], [3.197, 0.257, 10.424], [2.836, 3.386, 5.65], [2.194, 7.564, 6.838], [1.126, 8.532, 10.056], [7.838, 1.337, 8.427], [0.974, 2.97, 9.382], [8.608, 6.179, 9.992], [4.456, 1.588, 6.421], [9.084, 8.84, 10.029], [0.225, 7.165, 20.532], [6.332, 5.572, 16.08], [4.94, 7.002, 11.862], [4.33, 9.893, 9.636], [5.416, 9.26, 10.672], [8.58, 2.343, 12.69], [0.028, 6.51, 5.689], [5.51, 7.695, 18.876], [10.154, 7.907, 7.843], [8.845, 7.476, 10.927], [5.563, 3.87, 5.416], [4.366, 4.037, 7.714], [2.555, 1.28, 11.493], [4.326, 9.26, 6.469], [7.028, 4.199, 6.118], [9.285, 4.911, 9.281], [7.499, 7.81, 11.756], [3.38, 8.829, 8.834], [7.637, 2.713, 6.326], [4.966, 5.446, 9.792], [7.104, 2.439, 13.352], [1.472, 2.885, 6.386], [1.958, 8.084, 12.67], [1.281, 2.701, 14.36], [4.12, 5.789, 11.18], [0.607, 7.782, 6.519], [1.38, 7.517, 11.282], [0.201, 0.11, 6.64], [0.645, 1.284, 13.881], [4.004, 4.544, 12.18], [1.309, 0.783, 12.454], [7.81, 5.9, 15.426], [5.72, 8.999, 13.358], [1.792, 2.91, 7.978], [9.182, 0.542, 6.329], [1.798, 7.538, 14.22], [8.613, 2.112, 9.629], [9.522, 5.233, 7.739], [9.46, 3.676, 12.794], [1.917, 2.567, 10.64], [10.381, 8.952, 9.075], [7.81, 1.194, 6.826], [5.103, 0.162, 6.862], [3.623, 8.076, 7.408], [10.197, 1.996, 9.286], [8.401, 1.672, 11.175], [5.194, 0.178, 8.47], [0.514, 9.245, 5.805], [6.644, 5.122, 7.413], [0.252, 3.848, 5.913], [9.777, 5.136, 6.152], [5.908, 8.299, 11.92], [3.726, 1.791, 12.423], [8.309, 4.967, 5.43], [7.449, 1.98, 20.276], [5.46, 8.522, 22.76], [5.462, 5.803, 22.575], [1.964, 7.057, 24.157], [1.963, 5.804, 22.575], [5.553, 4.413, 15.252], [8.95, 5.934, 20.374], [5.458, 1.802, 24.148], [7.307, 9.93, 20.957], [3.709, 0.509, 24.513], [3.691, 9.991, 20.862], [7.21, 9.64, 23.045], [0.211, 4.395, 23.063], [1.958, 3.277, 22.766], [3.793, 8.873, 19.138], [7.207, 2.949, 24.583], [8.957, 1.802, 24.151], [8.96, 3.28, 22.77], [0.14, 2.271, 17.263], [3.692, 3.529, 19.208], [7.958, 2.216, 17.232], [7.209, 8.204, 24.579], [1.954, 0.554, 22.562], [8.964, 5.808, 22.581], [8.957, 0.555, 22.562], [1.962, 8.524, 22.759], [9.108, 4.417, 18.894], [0.208, 2.949, 24.584], [5.459, 0.551, 22.561], [5.297, 6.846, 16.108], [3.71, 4.392, 23.055], [2.042, 0.871, 20.492], [0.206, 4.66, 20.912], [5.375, 6.15, 20.32], [3.712, 8.206, 24.578], [2.0, 6.139, 20.468], [7.244, 3.441, 18.661], [0.367, 3.42, 18.965], [2.091, 7.498, 18.698], [3.692, 4.686, 20.946], [5.461, 7.056, 24.158], [0.802, 0.345, 15.208], [8.944, 7.444, 18.75], [4.405, 5.35, 18.654], [7.207, 0.507, 24.518], [3.714, 5.76, 24.53], [5.635, 10.157, 19.067], [5.408, 2.547, 18.885], [0.117, 1.954, 20.336], [3.711, 9.64, 23.041], [7.078, 4.713, 20.591], [1.869, 4.781, 18.922], [7.211, 5.761, 24.535], [7.706, 9.181, 16.466], [8.961, 8.527, 22.767], [8.924, 10.154, 18.9], [8.995, 0.761, 20.566], [5.461, 3.276, 22.764], [0.218, 5.761, 24.538], [1.957, 1.802, 24.15], [6.763, 4.99, 17.543], [5.558, 1.038, 20.449], [7.228, 8.71, 19.287], [3.7, 7.299, 20.684], [0.212, 9.642, 23.043], [0.206, 0.507, 24.519], [8.963, 7.059, 24.164], [0.338, 8.707, 19.163], [7.21, 4.394, 23.06], [0.203, 9.909, 20.906], [3.708, 2.95, 24.579], [0.215, 8.205, 24.577], [0.253, 7.755, 14.663], [2.934, 8.264, 15.125], [9.466, 1.314, 13.745], [9.376, 7.292, 16.305], [0.009, 9.083, 17.194], [0.412, 5.594, 16.68], [2.697, 5.721, 16.756], [2.134, 5.936, 14.429], [4.219, 1.13, 15.224], [4.968, 2.898, 13.809], [3.804, 9.724, 17.235], [5.017, 9.06, 15.482], [9.513, 3.824, 15.438], [10.305, 7.041, 11.632], [2.176, 2.171, 18.866], [3.139, 3.54, 16.913], [7.254, 7.219, 20.646], [1.348, 4.419, 12.524], [1.916, 10.073, 18.978], [3.766, 2.008, 20.746], [9.166, 0.398, 16.636], [2.477, 1.284, 16.593]]}, "structure_after_r2SCAN": {"cell_angstrom": [10.5, 10.5, 30.0], "elements": "Si O O Si O O O O O O O O O O Si O O O O Si O Si O Si O O O Si O O Si O Si Si O O O O O Si O O Si Si Si Si Si O O O O O O Si Si O O O Si Si Si Si O O O O O O Si Si O O O O O Hf O O Hf Hf O O O Hf Hf O Hf O Hf O O Hf O O O O O O O O O O Hf Hf O Hf O Hf Hf Hf O O Hf O O O O O O O O Hf O O O O O O Hf O O Hf O Hf Hf O Hf O Hf Hf Hf O O O O O O Th O O Th O O Th O Th Sr O O O O Sr O O Th Th", "tags": "0110000011001011011111110101001001100110111010111110011011000011000001101222211212122212221112222212212111211111211122111211212112221111222121221111111111111111111111", "positions_angstrom": [[5.218, 5.362, 8.181], [0.327, 4.462, 9.777], [8.264, 3.714, 9.48], [4.324, 3.213, 6.292], [1.137, 1.319, 6.108], [6.629, 0.207, 6.31], [0.399, 10.289, 8.262], [4.559, 6.758, 7.622], [2.56, 6.452, 10.881], [3.2, 0.284, 10.313], [2.836, 3.386, 5.65], [2.194, 7.564, 6.838], [1.16, 8.57, 9.98], [7.838, 1.337, 8.427], [0.981, 2.989, 9.374], [8.654, 6.203, 10.02], [4.456, 1.588, 6.421], [9.105, 8.86, 10.043], [0.024, 7.914, 20.167], [6.4, 6.085, 15.516], [5.02, 7.056, 11.902], [4.345, 9.888, 9.615], [5.44, 9.247, 10.621], [8.599, 2.408, 12.551], [0.028, 6.51, 5.689], [5.264, 8.38, 18.296], [10.154, 7.907, 7.843], [8.891, 7.504, 10.954], [5.563, 3.87, 5.416], [4.366, 4.037, 7.714], [2.671, 1.356, 11.381], [4.326, 9.26, 6.469], [7.028, 4.199, 6.118], [9.301, 4.936, 9.288], [7.545, 7.857, 11.767], [3.38, 8.829, 8.834], [7.637, 2.713, 6.326], [4.994, 5.497, 9.79], [7.25, 2.532, 13.451], [1.472, 2.885, 6.386], [2.002, 8.374, 12.547], [1.412, 2.835, 14.019], [4.164, 5.902, 11.171], [0.607, 7.782, 6.519], [1.441, 7.632, 11.234], [0.201, 0.11, 6.64], [0.747, 1.408, 13.64], [3.976, 4.643, 12.138], [1.406, 0.808, 12.272], [7.732, 6.562, 14.647], [5.787, 9.218, 13.275], [1.792, 2.91, 7.978], [9.182, 0.542, 6.329], [1.72, 7.779, 14.047], [8.603, 2.131, 9.602], [9.522, 5.233, 7.739], [9.446, 3.763, 12.492], [2.005, 2.656, 10.58], [10.381, 8.952, 9.075], [7.81, 1.194, 6.826], [5.103, 0.162, 6.862], [3.623, 8.076, 7.408], [10.205, 2.007, 9.347], [8.271, 1.667, 11.117], [5.194, 0.178, 8.47], [0.514, 9.245, 5.805], [6.644, 5.122, 7.413], [0.252, 3.848, 5.913], [9.777, 5.136, 6.152], [5.967, 8.378, 11.92], [3.913, 1.815, 12.239], [8.309, 4.967, 5.43], [7.311, 2.717, 19.792], [5.316, 9.277, 22.26], [5.317, 6.558, 22.076], [1.819, 7.813, 23.658], [1.818, 6.559, 22.076], [5.703, 4.724, 14.954], [8.779, 6.606, 19.919], [5.314, 2.557, 23.649], [7.115, 10.686, 20.428], [3.564, 1.264, 24.014], [3.447, 10.674, 20.386], [7.065, 10.395, 22.546], [0.066, 5.15, 22.564], [1.813, 4.032, 22.267], [3.544, 9.491, 18.736], [7.063, 3.705, 24.084], [8.813, 2.558, 23.652], [8.816, 4.036, 22.271], [0.034, 2.726, 16.719], [3.605, 4.164, 18.85], [7.869, 2.828, 16.83], [7.065, 8.959, 24.08], [1.809, 1.309, 22.063], [8.82, 6.564, 22.082], [8.813, 1.31, 22.063], [1.818, 9.28, 22.26], [8.957, 4.963, 18.606], [0.064, 3.704, 24.085], [5.314, 1.307, 22.062], [5.132, 7.148, 15.647], [3.566, 5.147, 22.556], [1.813, 1.599, 19.982], [0.178, 5.407, 20.374], [5.266, 6.85, 19.838], [3.567, 8.961, 24.079], [1.777, 6.829, 19.986], [7.095, 4.122, 18.179], [0.299, 4.224, 18.209], [1.831, 8.222, 18.344], [3.577, 5.4, 20.468], [5.317, 7.811, 23.659], [0.919, 0.552, 14.996], [8.844, 8.007, 18.331], [4.642, 5.792, 18.156], [7.063, 1.263, 24.019], [3.569, 6.516, 24.031], [5.388, 10.835, 18.573], [5.293, 3.155, 18.396], [-0.055, 2.699, 19.692], [3.567, 10.396, 22.542], [6.922, 5.421, 20.179], [1.941, 5.484, 18.402], [7.067, 6.516, 24.036], [7.259, 9.75, 16.338], [8.817, 9.282, 22.268], [8.805, 10.797, 18.448], [8.864, 1.519, 20.056], [5.316, 4.032, 22.265], [0.074, 6.517, 24.039], [1.813, 2.557, 23.651], [7.145, 5.785, 16.962], [5.453, 1.71, 19.958], [6.99, 9.447, 18.682], [3.556, 7.942, 20.172], [0.068, 10.398, 22.544], [0.061, 1.263, 24.02], [8.819, 7.814, 23.664], [0.115, 9.376, 18.744], [7.066, 5.15, 22.561], [0.078, 10.675, 20.433], [3.564, 3.705, 24.08], [0.071, 8.96, 24.078], [0.186, 8.054, 14.452], [2.86, 8.253, 15.103], [9.574, 1.416, 13.523], [9.32, 7.511, 16.068], [-0.34, 9.546, 16.736], [0.213, 5.715, 16.484], [3.061, 6.191, 16.208], [1.946, 6.141, 14.101], [4.39, 1.426, 15.031], [5.027, 3.114, 13.625], [3.522, 10.195, 16.797], [5.092, 9.491, 15.399], [9.288, 4.255, 14.95], [10.39, 7.085, 11.613], [2.056, 2.9, 18.368], [3.175, 4.029, 16.34], [7.06, 7.929, 20.065], [1.336, 4.564, 12.304], [1.676, 10.826, 18.43], [3.626, 2.671, 20.291], [9.023, 0.919, 16.248], [2.414, 1.784, 16.256]]}, "run_times": ["melt and quench of 2 cells with the learned potential PET-MAD, 64 runs (166 atoms): 2,112 to 5,669 s each on 4 vCPUs (AMD EPYC, Intel Xeon).", "r²SCAN relaxation, 128 runs (166 atoms): 172 to 1,540 s each on 16 vCPUs (AMD EPYC, Intel Xeon).", "HSE06 single point, 4 runs (166 atoms): 456 to 964 s each on 16 vCPUs (AMD EPYC, Intel Xeon)."]}